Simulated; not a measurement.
{"formula": "SrZrF6", "space_group": "Cmme", "property": "point defect", "of": {"defect": "interstitial H"}, "method": {"name": "HSE06 supercell at one k-point, with the atoms held where r²SCAN left them after a search in PBEsol, and corrected for its size", "program": "VASP 6.6.1, with our DFT code for the band gap and the permittivities, and pydefect 0.10.1 for the correction", "known_error": "Hydrogen's levels were 0.09 eV from measured ones on average in eight semiconductors, though in wide gaps it came out deep where a shallow state is also seen."}, "notes": ["Charges from +1 to −1 were calculated, in a supercell of 96 atoms whose images lie 10.7 Å apart. There, at one mean-value k-point, away from Γ, VASP relaxed twelve defect structures with PBEsol, and then, with r²SCAN, the best at each charge that the defect held. A relaxation stops, often at its first step in the second functional, once it is predicted to gain under 4 meV more in the first or 8 meV in the second, and that gain is counted. One that runs out of steps may have up to 50 meV left. The size correction (after Kumagai and Oba) uses a static permittivity of 8.4 to 14.4 by axis.", "Only its likeliest places were calculated, so a lower one may have been missed. Only the nearest neighbours are listed, so longer bonds may be left out.", "The remaining notes are on the crystal's structure and ground state.", "The gap of a halide in r²SCAN is typically 25 to 35% too narrow, by our tests."], "caution": "Some of these results are doubtful; see the notes after them.", "structure": {"cell": {"a": 7.55, "b": 10.946, "c": 5.332}, "sites": [["Sr", "4g", 0, 0.25, 0.4531], ["Zr", "4a", 0.25, 0, 0], ["F", "8m", 0, 0.0764, 0.1543], ["F", "16o", 0.1888, 0.1281, 0.7385]], "relaxed_in": "r²SCAN", "starting_structure": "a calculated one from the Materials Project"}, "values": {"host_band_gap_eV": 8.72, "stable_charges": [1, -1], "transition_levels": [{"charges": "+1/-1", "above_valence_band_eV": 6.28, "below_conduction_band_eV": 2.43}]}, "ground_state": {"method": "r²SCAN", "program": "our DFT code", "energy_above_hull_meV_per_atom": 0, "magnetic_order": "none"}, "notes_on_the_results": {"notes": ["VASP then ran HSE06 on three of the defect's structures and on the perfect cell, with the atoms held. Those are the states that were stable in r²SCAN or might become so, and the hybrid hasn't tested any other charge. The valence-band top is the perfect cell's highest level, moved by r²SCAN's step from its k-point to the true top, and the gap of 8.7 eV is HSE06's by our DFT code.", "As the Fermi level rises through the gap, the defect's charge goes from +1 to −1. (+1/−1) lies 6.28 eV above the valence-band top and 2.43 eV below the conduction-band bottom. It takes more than one electron at once (negative U), and there the charge 0 lies 0.84 eV higher.", "Counting from the valence-band top, the study from r²SCAN's energies, in the same gap, has (+1/−1) at 6.17 eV.", "At a charge of +1, it has 2 F at 1.12 to 1.17 Å, and 2 F atoms have moved 0.7 to 0.8 Å towards it. At a charge of −1, it has 1 Zr at 1.87 Å and 2 F at 2.24 to 2.27 Å, and one F atom has moved 1.0 Å away from it.", "HSE06 often makes so wide a gap too narrow, by a few tenths of an eV or, in the widest, by over 2 eV, so levels may lie further from one edge or both than is given, and one just inside the true gap may be missed."]}, "run_times": {"this_property": ["Our DFT code, r²SCAN single point (16 atoms, 54 k-points): 13 s on 4 vCPUs (Intel Xeon).", "Our DFT code, HSE06 single point with band energies (16 atoms, 36 k-points, bands at 1 k-point): 53 s on 16 vCPUs (Intel Xeon).", "Our DFT code, r²SCAN single point with band energies (16 atoms, 90 k-points, bands at 4 k-points): 15 s on 4 vCPUs (Intel Xeon).", "Our DFT code, r²SCAN DFPT Γ-point phonons, permittivity and Born charges with their ground state (16 atoms, 54 k-points, further k-points of its own for the field's response): 24 s on 16 vCPUs (AMD EPYC).", "pydefect, finite-size charge corrections, 14 runs: 2 to 3 s each on 4 vCPUs, summing to 31 s.", "Its runs, timed or not, include those on the perfect crystal, and the semilocal search for the defect's structures."]}}